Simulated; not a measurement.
{"formula": "ZrMnRu2", "space_group": "P4/mmm", "property": "Bader charges", "method": {"name": "r²SCAN, with Bader's analysis of the density", "program": "our DFT code", "known_error": "In our tests on over 100 crystals, our DFT code's and VASP's mean charges of an element differed by 0.01 e in the median, and by about 0.3 e at most, in perchlorates, where our DFT code's match a calculation with all the electrons."}, "notes": ["A Bader charge is not an oxidation state: in a salt it's usually smaller, and in an alloy it also counts how the atoms share the space.", "Our own script averages the atoms' charges, and gives any maximum of the density on a bond between two like atoms of a non-metal or metalloid to those atoms.", "Electrons between the atoms, as in an electride, count as an atom's unless the density has a maximum there.", "The remaining notes are on the crystal's structure and ground state.", "r²SCAN can give a metal moments that are too large, or that the real one lacks, and can choose the wrong order."], "structure": {"cell": {"a": 4.392, "c": 3.204}, "sites": [["Zr", "1a", 0, 0, 0], ["Mn", "1c", 0.5, 0.5, 0], ["Ru", "2e", 0, 0.5, 0.5]], "relaxed_in": "r²SCAN", "starting_structure": "a calculated one from the Alexandria database"}, "values": {"mean_charges_e": {"Zr": 1.58, "Mn": 0.6, "Ru": -1.09}, "mean_basin_volumes_Å3": {"Zr": 12.1, "Mn": 11.6, "Ru": 19.1}}, "ground_state": {"method": "r²SCAN", "program": "our DFT code", "energy_above_hull_meV_per_atom": 14, "magnetic_order": "ferromagnetic"}, "run_times": {"this_property": ["Our DFT code, r²SCAN single point with Bader charges (4 atoms, 3,328 k-points, spin-polarised): 2.0 min on 4 vCPUs (Intel Xeon)."]}}